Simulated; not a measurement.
{"formula": "CuZn", "space_group": "Pm-3m", "property": "electron–phonon coupling and superconductivity", "method": {"name": "Harmonic phonons and their coupling to the electrons by linear response in r²SCAN, without spin–orbit coupling, and then the isotropic Eliashberg equations, with an assumed μ* of 0.13, the conventional value (arXiv:cond-mat/9604124), which we take at the phonons' root mean square energy", "program": "dft", "known_error": "In our tests on 39 superconductors it gave 0.3 to 5.5 times the measured transition temperature, and typically 1.3 times, on 20 its λ was typically 1.5 times the value inferred from experiment, and a few metals that hardly superconduct, or don't, got transitions of up to 12 K."}, "notes": ["The mesh of phonons stands for a supercell 15 Å wide. The electrons' smearing of 0.4 eV, with which the phonons were calculated, can hide a weak charge-density wave. For the sums over the Fermi surface, the phonons and their coupling were interpolated onto a much denser mesh.", "A transition temperature of zero means that none was found down to 0.1 K."], "caution": "The crystal's structure or ground state is in some doubt; see the notes after the results.", "values": {"electron_phonon_coupling_lambda": 0.3, "lambda_by_the_element_that_moves": {"Cu": 0.16, "Zn": 0.14}, "three_lowest_branches_share_of_lambda_percent": 72, "most_strongly_coupled_share_of_the_zone_that_gives_half_of_lambda_percent": 35, "superconducting_temperature_K": 0.0, "superconducting_temperature_at_other_mu_star_K": {"0.10": 0, "0.16": 0}, "superconducting_temperature_anisotropic_K": 0.0, "sommerfeld_coefficient_with_phonon_enhancement_mJ_per_K2_per_mol_of_formula_units": 1.4, "states_of_both_spins_at_fermi_level_per_eV_per_atom": 0.23, "plasma_energy_eV": 9.9, "root_mean_square_fermi_speed_1e6_m_per_s": 1.4, "coupling_weighted_logarithmic_mean_phonon_energy_meV": 13, "coupling_weighted_root_mean_square_phonon_energy_meV": 16, "lambda_times_mean_square_phonon_energy_meV2": 78, "phonon_energy_below_which_half_of_lambda_lies_meV": 13, "highest_phonon_energy_meV": 29}, "structure": {"cell": {"a": 2.919}, "sites": [["Cu", "1a", 0, 0, 0], ["Zn", "1b", 0.5, 0.5, 0.5]], "relaxed_in": "r²SCAN", "starting_structure": "a measured one from the Crystallography Open Database"}, "ground_state": {"method": "r²SCAN", "program": "dft", "energy_above_hull_meV_per_atom": 2, "magnetic_order": "none"}, "notes_on_the_results": {"notes": ["With an eighth of the points on the mesh for the Fermi surface, λ comes out within 1%. The full mesh's density of states is within 3% of the converged one. There were 2 runs, in which the phonons' mesh, the k-points and the Fermi surface's mesh stood for supercells of the following widths. At 12, 37 and 99 Å, the softest phonons depended much on their interpolation, and λ was 0.30. The run at 15, 44 and 111 Å gave this result. At q = (0.5, 0, 0) and q = (0.5, 0.5, 0) in the reciprocal axes of the cell that is given, where a distortion would double the primitive cell, the phonons are merely interpolated, so an instability there could be missed.", "The remaining notes are on the crystal's structure and ground state.", "Learned potentials relaxed some other structures of this formula and put them higher, and DFT didn't calculate them, so one may still be lower."]}, "run_times": {"this_property": ["r²SCAN single point (2 atoms, 500 k-points): 3 s on 4 vCPUs (AMD EPYC).", "r²SCAN relaxation, 2 runs (2 atoms, 2 steps): 4 s (3,456 k-points) and 5 s (8,788 k-points) on 4 vCPUs (Intel Xeon 6975P-C).", "r²SCAN DFPT electron–phonon coupling with its ground state, Boltzmann resistivity and Eliashberg equations, 2 runs (2 atoms): 4.7 min (1,458 k-points, 54-point q-mesh, 27,648-point fine k- and q-mesh) and 18 min (15×15×15 k-mesh, 5×5×5 q-mesh, 38×38×38 fine k- and q-mesh) on 16 vCPUs (Intel Xeon).", "Together these used 6.2 vCPU-hours."]}}